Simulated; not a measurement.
{"formula": "SrPd2Bi2", "space_group": "C2/m", "property": "orbital make-up of the electronic states", "method": {"name": "r²SCAN+rVV10, with Löwdin's projections of the states", "program": "our DFT code", "known_error": "In our tests on 61 crystals, our DFT code and VASP agreed within 0.05 eV on a centre and 1 point on a share nine times in ten, but another choice of orbitals often changes a share by 10 to 60% of itself, and typically moves a centre by 0.1 eV, or by 0.3 for an early metal's d and 0.7 for a metal's p."}, "notes": ["Our DFT code projects the states on free atoms' orbitals, made orthogonal by Löwdin's method, and our own script averages over energy, so counts and shares are approximate.", "A shell's centre is the mean energy of the middle 80% of its filled states, over all its element's atoms, and its marks are the means around their 10% and 90% points. Its count includes its share of the bonds, so a formally empty shell has one too.", "Energies are from the Fermi level, and states are counted down to −12 eV, or −17 for Bi 6s and Bi 6p. A shell may have gaps between its marks, so its centre is a mean and needn't be a level. Weight in a distant band can pull a mark far out, and the centre too.", "Densities of states are of both spins, and are converged to about 5%, except beside narrow peaks and in dips. Those at the Fermi level are averaged over about 0.1 eV, so beside a steep edge they take in its tail.", "The rest of the states lies in shells that aren't named, such as most elements' outer s, or in no orbital, as between the atoms. Most metals' empty p shells aren't projected on, so their neighbours' counts and shares take in part of that weight.", "The empty d shell of Sr is projected on for the shares, and not for the counts.", "The d shell of Sr is wide enough to take in part of the neighbours' states, so its weight at the Fermi level can be too high.", "These states are calculated without spin–orbit coupling, which would split Bi 6p."], "caution": "The crystal's structure or ground state is in some doubt; see the notes after the results.", "structure": {"cell": {"a": 6.525, "b": 7.103, "c": 6.255, "beta": 117.91}, "sites": [["Sr", "2a", 0, 0, 0], ["Pd", "4h", 0, 0.2019, 0.5], ["Bi", "4i", 0.3997, 0, 0.7204]], "relaxed_in": "r²SCAN+rVV10", "starting_structure": "a calculated one from the Alexandria database"}, "values": {"filled_shells": {"Pd 4d": {"electrons_per_atom": 9.4, "centre_eV": -3.08, "lower_mark_eV": -4.4, "upper_mark_eV": -1.7}, "Bi 6s": {"electrons_per_atom": 1.8, "centre_eV": -11.39, "lower_mark_eV": -12.4, "upper_mark_eV": -6.0}, "Bi 6p": {"electrons_per_atom": 3.6, "centre_eV": -3.21, "lower_mark_eV": -5.2, "upper_mark_eV": -0.7}}, "states_at_the_fermi_level_per_eV_per_atom": 0.4, "mean_states_per_eV_per_atom_in_ranges_from_the_fermi_level": {"−1.5 to 0 eV": 0.51, "−0.3 to 0 eV": 0.43, "0 to 0.3 eV": 0.39, "0 to 1.5 eV": 0.36}, "shares_at_the_fermi_level_percent": {"Bi 6p": 44, "Pd 4d": 29, "Sr 4d": 16, "Bi 6s": 4, "the rest": 8}, "states_at_the_fermi_level_per_eV_per_atom_of_its_element": {"Sr 4d": 0.32, "Pd 4d": 0.29, "Bi 6s": 0.037, "Bi 6p": 0.43}}, "ground_state": {"method": "r²SCAN+rVV10", "program": "our DFT code", "energy_above_hull_meV_per_atom": 26, "magnetic_order": "none"}, "notes_on_the_results": {"notes": ["Within 1.5 eV of the Fermi level the density of states, per eV and atom and averaged over about 0.1 eV, is highest (0.65) at −1.25 eV. Within 1.5 eV of the Fermi level it is lowest (0.30) at +1.25 eV.", "The remaining notes are on the crystal's structure and ground state.", "The crystal lies 26 meV per atom above another structure of this formula, one from the Materials Project in space group P2_1/m."]}, "run_times": {"this_property": ["Our DFT code, r²SCAN+rVV10 single point with density of states, 2 runs (5 atoms, 448 k-points, 2,700-point k-mesh for the density of states): 28 to 43 s each on 16 vCPUs (Intel Xeon).", "Of these, the runs added for the analysis of the shells (methods run: r²SCAN+rVV10) used 7.5 vCPU-minutes.", "Of these, the runs added for the analysis of the Fermi level (methods run: r²SCAN+rVV10) used 11 vCPU-minutes.", "A calculation may also rest on runs that weren't added for it."]}}